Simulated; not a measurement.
{"material": "amorphous SiO₂/largely crystalline HfO₂ with an oxide layer of 75% Al and 25% Sc", "family": "dipole layers between amorphous silica and largely crystalline hafnia", "design": {"dopant": "Sc", "codopant": "Al", "share": 75}, "added_cations_1e14_per_cm2": {"Al": 5.44, "Sc": 1.81}, "method": "Learned potentials made this structure. NEP89 quenched the two films, and PET-MAD relaxed them, and then, with every mass set to 25 u, melted the middle of the stack at 5000 K, held it at 3200 K for 4.5 ps, cooled it to 1400 K in 9 ps and then to 100 K, and relaxed it. r²SCAN at 500 eV (PAW, Γ point, dipole correction) then relaxed it for up to 12 steps, towards 0.12 eV/Å. Atoms tagged 0 stayed where the potentials put them, and those tagged 2 moved as one body. The undoped stacks' and crystalline oxides' values were calculated beforehand in the DFT code, with the same PAW files. A threshold shift is the vacuum step of a blank, which is the same stack with a layer of HfO₂, less this stack's.", "check_against_measurements": "This method missed its check: for six elements, differences between mean shifts were 0.32 V off, where 0.25 was allowed and predicting no change gives 0.44. That supports a large change's direction, and not its size. The other quantities are unchecked. Measured with Al alone, in other stacks: +40 mV for each 10¹⁴/cm² (Suarez-Segovia et al., IEEE Electron Device Letters), and +0.12 V for 0.56 nm of its oxide (Zheng et al., IEEE Transactions on Electron Devices, 2022). Measured with Sc alone, in other stacks: −0.05 V for a whole film of its oxide, with fixed charge taken out (Adachi et al., ECS Transactions 11(4), 157, 2007).", "limits": "There is no silicon channel, gate metal or fixed charge, and the layer was put at the interface by hand. The potentials have no explicit long-range electrostatics. PET-MAD's energies favour large dipoles more than r²SCAN's do, so it probably exaggerates differences between layers. The slab's free faces can set its gap. The melt's height is fixed by an assumed volume for each oxide, which the added thickness mostly repeats.", "note": "This is one small glass. Its step scatters from glass to glass by 0.6 to 1.2 V, depending on the layer, so only the mean of many is a prediction. A state's shares are as the DFT code divides it among the atoms, and another division would give other shares.", "zero_of_the_shifts": "The blank only adds HfO₂ to HfO₂, which should shift nothing, yet its vacuum step lies 0.26 ± 0.05 V from that of the stack with no layer, for an unknown cause. So the zero of these shifts is unsure by about that much, and those from the blank were mostly more negative than the measured ones.", "threshold_shift_of_all_cells_V": {"mean": 0.098, "standard_error": 0.076, "cells": 128, "mean_from_the_stack_with_no_layer": 0.363}, "r2SCAN": {"vacuum_step_hafnia_less_silica_eV": -1.399, "slab_gap_eV": 3.523, "highest_filled_state_shares": {"O": 0.94, "Si": 0.0, "Hf": 0.01, "Sc": 0.0, "Al": 0.05}, "lowest_empty_state_shares": {"O": 0.4, "Si": 0.0, "Hf": 0.6, "Sc": 0.0, "Al": 0.0}, "threshold_shift_V": -0.145, "largest_force_left_eV_per_angstrom": 0.079, "dopants": {"Al": {"effective_coordination_number": 4.19, "oxygen_bond_angstrom": 1.806, "share_of_its_oxygens_on_Si": 0.32, "share_of_its_oxygens_on_Hf": 0.47}, "Sc": {"effective_coordination_number": 4.29, "oxygen_bond_angstrom": 2.024, "share_of_its_oxygens_on_Si": 0.75, "share_of_its_oxygens_on_Hf": 0.12}}, "Si_O_Si_bridges": 40, "oxygens_on_one_Si": 15, "O_O_bonds": 0}, "structure_from_the_learned_potentials": {"cell_angstrom": [10.5, 10.5, 29.0], "elements": "O Si Si Si O O O Si O O O O O O O Si O O Si Si O O Si O O Si O O Si O Si O Si O Si O O O Si O O O O O Si Si O O O Si O O O O Si O O Si O O O O O Si O Si O Si Si Si O O O O O Hf O Hf O O Hf Hf Hf Hf Hf O O O Hf O O O O Hf O Hf O O O O O O O O O O O O O Hf O Hf Hf O Hf Hf O O O O Hf Hf O O O Hf O O Hf O Hf Hf Hf O O O Hf O O O O Hf O O O O Sc O Al O O O O Sc Al O Al Al O O O Al O Al", "tags": "11101010011010101100010010001110100001111110111101101010100001010011101011112111111121212122222122121222122212212221111121112221112222112212212111111111111111111111", "positions_angstrom": [[0.235, 8.686, 10.48], [5.902, 9.488, 10.449], [0.036, 7.15, 10.126], [6.634, 8.382, 7.674], [7.822, 2.043, 12.248], [3.826, 2.789, 8.988], [3.588, 9.632, 15.376], [9.465, 2.589, 8.441], [0.504, 2.255, 7.977], [7.866, 4.532, 11.293], [9.265, 6.606, 10.928], [0.215, 10.23, 7.935], [4.329, 9.341, 10.251], [9.564, 5.928, 6.254], [6.093, 0.589, 10.94], [0.152, 10.073, 6.299], [4.879, 1.672, 15.883], [5.612, 3.262, 11.051], [8.408, 1.641, 6.004], [4.251, 2.934, 7.449], [5.741, 6.997, 7.675], [4.284, 9.933, 13.1], [5.97, 5.375, 7.596], [7.142, 5.053, 6.532], [5.759, 6.049, 11.284], [5.689, 0.572, 6.266], [8.088, 7.968, 7.13], [10.138, 7.206, 8.564], [0.538, 10.047, 11.244], [1.228, 4.894, 15.413], [6.422, 4.74, 10.64], [8.391, 1.663, 7.639], [3.882, 3.156, 10.57], [6.766, 9.087, 9.116], [2.854, 0.858, 6.312], [1.548, 0.157, 5.64], [4.211, 0.313, 5.596], [1.265, 0.606, 10.153], [8.67, 5.705, 12.105], [8.7, 1.405, 16.298], [3.328, 4.649, 10.846], [3.881, 3.988, 14.138], [1.602, 4.307, 12.749], [4.683, 4.481, 7.149], [2.694, 9.84, 16.659], [2.226, 5.46, 11.749], [6.558, 8.559, 11.6], [9.001, 2.126, 9.885], [3.076, 2.492, 6.387], [9.202, 1.789, 11.428], [10.365, 2.827, 11.767], [6.43, 4.784, 9.032], [9.653, 0.263, 11.688], [9.149, 4.119, 8.045], [6.283, 7.188, 12.393], [2.651, 0.53, 7.922], [1.282, 6.212, 10.646], [9.586, 7.378, 7.031], [9.504, 0.503, 5.606], [8.792, 3.213, 5.606], [6.974, 1.133, 5.416], [3.393, 1.978, 11.457], [6.045, 9.573, 6.761], [6.242, 1.807, 11.985], [5.433, 1.809, 7.303], [8.686, 4.574, 6.551], [1.647, 9.791, 12.346], [0.103, 4.508, 16.468], [0.141, 3.705, 13.082], [1.196, 0.878, 8.556], [10.244, 2.756, 14.3], [10.424, 8.464, 6.134], [8.56, 2.744, 19.823], [3.278, 2.838, 18.018], [1.465, 2.744, 19.937], [8.672, 6.933, 18.218], [10.262, 1.353, 21.769], [3.331, 4.257, 19.434], [4.971, 8.035, 19.97], [1.421, 5.316, 19.72], [5.017, 1.643, 18.034], [10.347, 4.063, 19.514], [10.306, 9.702, 19.552], [6.627, 9.207, 19.363], [6.762, 5.132, 23.158], [3.059, 5.715, 17.927], [5.013, 9.084, 23.522], [6.853, 3.006, 17.829], [5.013, 7.716, 22.052], [5.12, 5.282, 19.15], [3.258, 3.881, 21.572], [6.762, 6.6, 21.763], [10.265, 3.881, 21.575], [10.261, 5.13, 23.16], [3.26, 1.352, 21.766], [8.288, 1.378, 18.177], [5.009, 3.834, 23.522], [1.514, 9.08, 23.524], [5.41, 8.209, 17.357], [10.261, 6.6, 21.767], [5.061, 0.111, 19.649], [1.514, 3.834, 23.534], [1.511, 1.023, 23.584], [8.512, 1.027, 23.583], [3.488, 0.274, 17.792], [8.508, 6.278, 23.581], [6.769, 3.879, 21.574], [5.013, 1.025, 23.576], [5.111, 2.826, 19.849], [5.012, 2.466, 22.051], [6.769, 9.129, 21.568], [1.608, 1.536, 18.13], [1.511, 7.715, 22.049], [1.511, 6.277, 23.581], [8.512, 7.717, 22.05], [1.492, 6.909, 18.371], [5.491, 1.785, 13.396], [10.357, 8.21, 18.227], [10.214, 0.957, 18.525], [1.712, 7.992, 20.003], [10.262, 10.377, 23.155], [3.441, 9.371, 19.509], [1.702, 0.041, 19.597], [5.3, 7.308, 13.607], [3.264, 6.601, 21.767], [6.764, 10.38, 23.154], [10.264, 9.13, 21.568], [8.331, 10.367, 19.621], [6.814, 4.271, 19.484], [8.23, 7.827, 19.932], [1.511, 2.468, 22.058], [8.514, 2.47, 22.056], [3.261, 10.377, 23.153], [8.517, 3.835, 23.533], [0.464, 3.331, 17.576], [10.395, 5.782, 17.544], [3.261, 5.129, 23.158], [6.766, 1.351, 21.764], [8.654, 5.251, 19.537], [5.014, 6.277, 23.584], [8.515, 9.084, 23.525], [4.796, 6.282, 17.061], [3.261, 9.129, 21.567], [2.614, 8.497, 17.625], [9.702, 5.035, 13.11], [7.081, 3.312, 14.912], [3.334, 0.008, 11.521], [9.02, 4.217, 16.108], [4.979, 0.307, 14.533], [3.527, 6.623, 15.481], [7.14, 5.751, 17.496], [2.692, 6.441, 12.963], [5.379, 4.56, 16.185], [3.628, 8.133, 13.905], [8.717, 2.639, 15.126], [7.854, 8.549, 17.438], [6.564, 9.291, 16.51], [5.204, 3.163, 14.868], [7.68, 6.603, 12.984], [1.373, 0.222, 16.557], [6.567, 0.219, 17.717], [2.799, 5.259, 14.518], [6.37, 9.877, 14.96], [7.13, 4.301, 16.427]]}, "structure_after_r2SCAN": {"cell_angstrom": [10.5, 10.5, 29.0], "elements": "O Si Si Si O O O Si O O O O O O O Si O O Si Si O O Si O O Si O O Si O Si O Si O Si O O O Si O O O O O Si Si O O O Si O O O O Si O O Si O O O O O Si O Si O Si Si Si O O O O O Hf O Hf O O Hf Hf Hf Hf Hf O O O Hf O O O O Hf O Hf O O O O O O O O O O O O O Hf O Hf Hf O Hf Hf O O O O Hf Hf O O O Hf O O Hf O Hf Hf Hf O O O Hf O O O O Hf O O O O Sc O Al O O O O Sc Al O Al Al O O O Al O Al", "tags": "11101010011010101100010010001110100001111110111101101010100001010011101011112111111121212122222122121222122212212221111121112221112222112212212111111111111111111111", "positions_angstrom": [[0.242, 8.758, 10.474], [5.942, 9.556, 10.448], [0.046, 7.22, 10.118], [6.634, 8.382, 7.674], [7.864, 2.088, 12.218], [3.826, 2.789, 8.988], [3.642, 9.982, 15.301], [9.465, 2.589, 8.441], [0.504, 2.255, 7.977], [7.882, 4.607, 11.296], [9.269, 6.702, 10.931], [0.215, 10.23, 7.935], [4.37, 9.384, 10.265], [9.564, 5.928, 6.254], [6.092, 0.682, 10.913], [0.152, 10.073, 6.299], [4.996, 1.985, 15.874], [5.632, 3.345, 11.032], [8.408, 1.641, 6.004], [4.251, 2.934, 7.449], [5.741, 6.997, 7.675], [4.397, 10.132, 13.044], [5.97, 5.375, 7.596], [7.142, 5.053, 6.532], [5.802, 6.158, 11.247], [5.689, 0.572, 6.266], [8.088, 7.968, 7.13], [10.138, 7.206, 8.564], [0.615, 10.078, 11.274], [1.334, 5.158, 15.348], [6.442, 4.821, 10.636], [8.391, 1.663, 7.639], [3.898, 3.25, 10.55], [6.766, 9.087, 9.116], [2.854, 0.858, 6.312], [1.548, 0.157, 5.64], [4.211, 0.313, 5.596], [1.316, 0.627, 10.156], [8.684, 5.791, 12.1], [8.812, 1.72, 16.309], [3.389, 4.768, 10.779], [3.988, 4.256, 14.11], [1.66, 4.402, 12.644], [4.683, 4.481, 7.149], [2.808, 10.231, 16.616], [2.285, 5.58, 11.702], [6.646, 8.668, 11.603], [9.047, 2.073, 9.881], [3.076, 2.492, 6.387], [9.264, 1.832, 11.441], [10.38, 2.939, 11.719], [6.43, 4.784, 9.032], [9.779, 0.34, 11.786], [9.149, 4.119, 8.045], [6.308, 7.295, 12.372], [2.651, 0.53, 7.922], [1.314, 6.307, 10.607], [9.586, 7.378, 7.031], [9.504, 0.503, 5.606], [8.792, 3.213, 5.606], [6.974, 1.133, 5.416], [3.387, 2.108, 11.469], [6.045, 9.573, 6.761], [6.28, 1.907, 11.954], [5.433, 1.809, 7.303], [8.686, 4.574, 6.551], [1.773, 9.778, 12.326], [0.211, 4.869, 16.43], [0.208, 3.827, 13.014], [1.196, 0.878, 8.556], [10.334, 2.91, 14.258], [10.424, 8.464, 6.134], [8.701, 3.148, 19.81], [3.414, 3.229, 18.003], [1.617, 3.166, 19.918], [8.788, 7.32, 18.193], [10.412, 1.78, 21.751], [3.452, 4.657, 19.408], [5.133, 8.447, 19.942], [1.52, 5.734, 19.682], [5.15, 2.024, 17.996], [10.472, 4.455, 19.507], [10.484, 10.09, 19.535], [6.804, 9.627, 19.386], [6.912, 5.559, 23.14], [3.179, 6.114, 17.917], [5.163, 9.511, 23.504], [6.996, 3.386, 17.8], [5.164, 8.143, 22.034], [5.263, 5.674, 19.083], [3.408, 4.308, 21.554], [6.912, 7.026, 21.745], [10.415, 4.308, 21.557], [10.412, 5.557, 23.142], [3.41, 1.779, 21.748], [8.43, 1.755, 18.177], [5.159, 4.261, 23.504], [1.665, 9.507, 23.506], [5.414, 8.552, 17.214], [10.411, 7.027, 21.749], [5.183, 0.524, 19.629], [1.664, 4.26, 23.516], [1.661, 1.45, 23.566], [8.662, 1.454, 23.565], [3.638, 0.633, 17.746], [8.658, 6.705, 23.563], [6.919, 4.306, 21.556], [5.163, 1.452, 23.558], [5.258, 3.242, 19.832], [5.162, 2.892, 22.033], [6.919, 9.556, 21.55], [1.745, 1.933, 18.11], [1.661, 8.142, 22.031], [1.661, 6.704, 23.563], [8.663, 8.144, 22.032], [1.6, 7.305, 18.326], [5.542, 2.0, 13.371], [10.457, 8.603, 18.196], [10.362, 1.341, 18.521], [1.826, 8.41, 19.966], [10.412, 10.804, 23.137], [3.591, 9.756, 19.468], [1.87, 0.456, 19.577], [5.285, 7.472, 13.543], [3.414, 7.028, 21.749], [6.914, 10.807, 23.136], [10.414, 9.556, 21.55], [8.497, 10.766, 19.63], [6.94, 4.655, 19.451], [8.382, 8.213, 19.929], [1.661, 2.895, 22.04], [8.664, 2.896, 22.038], [3.411, 10.804, 23.135], [8.667, 4.262, 23.515], [0.572, 3.726, 17.574], [10.513, 6.197, 17.428], [3.411, 5.556, 23.14], [6.916, 1.778, 21.746], [8.788, 5.649, 19.489], [5.164, 6.704, 23.566], [8.665, 9.51, 23.507], [4.909, 6.624, 16.992], [3.411, 9.556, 21.549], [2.686, 8.899, 17.581], [9.76, 5.15, 13.075], [7.192, 3.598, 14.874], [3.401, 0.132, 11.468], [9.148, 4.528, 16.043], [5.049, 0.561, 14.489], [3.557, 6.931, 15.441], [7.289, 6.12, 17.403], [2.736, 6.584, 12.906], [5.498, 4.886, 16.13], [3.639, 8.386, 13.839], [8.826, 2.924, 15.11], [7.867, 8.918, 17.515], [6.622, 9.656, 16.515], [5.319, 3.448, 14.84], [7.678, 6.665, 12.99], [1.51, 0.653, 16.529], [6.693, 0.592, 17.717], [2.909, 5.527, 14.494], [6.464, 10.189, 14.945], [7.253, 4.647, 16.367]]}, "run_times": ["melt and quench of 2 cells with the learned potential PET-MAD, 64 runs (164 atoms): 2,439 to 7,395 s each on 4 vCPUs (AMD EPYC, Intel Xeon).", "r²SCAN relaxation, 128 runs (164 atoms): 96 to 941 s each on 16 vCPUs (AMD EPYC, Intel Xeon).", "HSE06 single point, 4 runs (164 atoms): 360 to 808 s each on 16 vCPUs (AMD EPYC, Intel Xeon)."]}